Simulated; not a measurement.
{"formula": "Tl2UCl4F2", "space_group": "C2/m", "property": "magnetic ground state among collinear orders", "method": {"name": "r²SCAN+rVV10", "program": "dft", "known_error": "On compounds of Ce, Yb and the actinides in our tests, it told rightly whether a magnet has a net moment or is an antiferromagnet in 29 of 41, and gave moments to 30 of 43 that have no magnetic order. Its competing phases and elements may have used any of our builds. Put on one zero, their energies agreed within 0.13 meV per atom in nine of ten, but about one magnetic run in fifty ended in another state."}, "notes": ["The moments are spins alone, and a site's is that within a sphere whose radius is about 0.4 of its atom's shortest bond.", "The values with spin–orbit coupling rest on a further run, with no atom moved and the spins started along c. All the others leave it out. A small change in an actinide's spin doesn't show that the coupling matters little.", "A partly filled 5f shell has several states in r²SCAN, and a calculation can end in one that is up to 0.1 eV per atom above the lowest, with another gap and another ranking of the magnetic orders. In our tests against measurement, r²SCAN bound uranium's fluorides and chlorides too strongly, by 0.06 to 0.24 eV per atom, and most at its highest valences.", "The moments on uranium are the spins alone, without the orbital moment, which opposes the spin and is usually as large or larger. The real moments on uranium, and their order, may be quite different, or they may vanish.", "r²SCAN puts the filled 5f levels of uranium too high and the empty ones too low, so the real gap may be much wider than r²SCAN's, as it was by 1.5 to 2 eV in our tests of three dioxides.", "With spin–orbit coupling a gap in r²SCAN+rVV10 is usually too narrow, so it needn't be nearer the real one than the gap without."], "caution": "Some of these results are doubtful; see the notes after them.", "values": {"magnetic_order": "antiferromagnetic", "kind_of_order_is_decided_in_this_method": true, "net_moment_μB_per_formula_unit": 0.0, "site_moments_μB": {"U": [1.58, -1.58], "F": [0.03, -0.03]}, "with_spin_orbit": {"sizes_of_spin_moments_μB": {"U": 1.48}}, "without_it_on_the_same_k_points": {"sizes_of_spin_moments_μB": {"U": 1.58}}, "list_of_orders": [{"order": "the ground state's order (spins opposed in half of the U–U pairs at 5.44 Å and 3/4 at 6.76 Å)", "energy_meV_per_magnetic_atom": -10.7}, {"order": "spins opposed in none of the U–U pairs at 5.44 Å and 3/4 at 6.76 Å", "energy_meV_per_magnetic_atom": -10.6}, {"order": "spins opposed in none of the U–U pairs at 5.44 Å and half at 6.76 Å", "energy_meV_per_magnetic_atom": -10.4}, {"order": "spins opposed in all of the U–U pairs at 5.44 Å and half at 6.76 Å", "energy_meV_per_magnetic_atom": -10.3}, {"order": "parallel spins", "energy_meV_per_magnetic_atom": 0}]}, "structure": {"cell": {"a": 11.202, "b": 7.505, "c": 5.463, "beta": 98.14}, "sites": [["Tl", "4i", 0.3377, 0, 0.6917], ["U", "2a", 0, 0, 0], ["Cl", "8j", 0.1118, 0.2592, 0.7822], ["F", "4i", 0.1418, 0, 0.2881]], "relaxed_in": "r²SCAN+rVV10", "starting_structure": "a calculated one from the Alexandria database"}, "ground_state": {"method": "r²SCAN+rVV10", "program": "dft", "energy_above_hull_meV_per_atom": 26}, "notes_on_the_results": {"notes": ["By their coarse meshes of k-points, the list's energies can be several meV off.", "Spins are opposed in half of the U–U pairs at 5.46 Å and in 3/4 at 6.74 Å.", "This is the lowest state found from ten collinear starts. The list's distances and energies, per U, are from rougher runs with fewer k-points, on the structure relaxed from parallel spins. With the two compared states relaxed and with the full k-points, this state lies 4.0 meV per U below parallel spins. The list leaves out further states, from −10.1 up.", "In its magnetic order, a distortion strains the crystal by up to 0.3% and shifts atoms by up to 0.06 Å, which is averaged out in the structure that is given.", "The ground state's band edges weren't searched for again with spin–orbit coupling, so its gap with that may be too wide."]}}